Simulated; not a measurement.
{"formula": "MgCrVS4", "space_group": "Imma", "property": "a calculation that gave no result", "of": {"calculation": "magnetocrystalline anisotropy", "settings": {"functional": "r2SCAN", "self-consistent": false}}, "method": {"name": "magnetocrystalline anisotropy, for the crystal as relaxed in r²SCAN", "program": "dft"}, "notes": ["The remaining notes are on the crystal's structure and ground state.", "r²SCAN can choose the wrong magnetic order, or give one to a crystal that really has none."], "caution": "The crystal's structure or ground state is in some doubt; see the notes after the results.", "structure": {"cell": {"a": 7.116, "b": 7.211, "c": 10.395}, "sites": [["Mg", "4e", 0, 0.25, 0.6254], ["Cr", "4a", 0, 0, 0], ["V", "4c", 0.25, 0.25, 0.25], ["S", "8h", 0, 0.0186, 0.2335], ["S", "8i", 0.2272, 0.25, 0.0131]], "relaxed_in": "r²SCAN", "starting_structure": "a calculated one from the Alexandria database"}, "ground_state": {"method": "r²SCAN", "program": "dft", "energy_above_hull_meV_per_atom": 31, "magnetic_order": "ferromagnetic"}, "notes_on_the_results": {"notes": ["The anisotropy is not settled, since the spins' response to spin–orbit coupling comes out unstable. An unstable response may be the method's fault, or the calculated collinear order may be no minimum.", "The remaining notes are on the crystal's structure and ground state.", "The crystal's relaxation began in space group Imm2 with 14 atoms in the primitive cell, and ended within 0.03 Å of the higher symmetry of space group Imma.", "A distortion to a lower symmetry strains the crystal by up to 0.5%, which is averaged out in the structure that is given.", "Calculated moments can open a gap as narrow as this crystal's in one that is really a metal, as r²SCAN's do in TaSe₂, though a real gap may also be wider."]}, "run_times": {"this_calculation": ["r²SCAN single point with force-theorem magnetic anisotropy, stopped by an error, 3 runs (28 atoms, 32 k-points, spin-polarised): 2.9 to 6.2 min each on 16 vCPUs (AMD EPYC), summing to 12 min."]}}